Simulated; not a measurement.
{"material": "amorphous SiO₂/largely crystalline HfO₂ with an oxide layer of 75% U and 25% Be", "family": "dipole layers between amorphous silica and largely crystalline hafnia", "design": {"dopant": "Be", "codopant": "U", "share": 75}, "added_cations_1e14_per_cm2": {"Be": 1.81, "U": 5.44}, "method": "Learned potentials made this structure. NEP89 quenched the two films, and PET-MAD relaxed them, and then, with every mass set to 25 u, melted the middle of the stack at 5000 K, held it at 3200 K for 4.5 ps, cooled it to 1400 K in 9 ps and then to 100 K, and relaxed it. r²SCAN at 500 eV (PAW, Γ point, dipole correction) then relaxed it for up to 12 steps, towards 0.12 eV/Å. Atoms tagged 0 stayed where the potentials put them, and those tagged 2 moved as one body. The undoped stacks' and crystalline oxides' values were calculated beforehand in the DFT code, with the same PAW files. A threshold shift is the vacuum step of a blank, which is the same stack with a layer of HfO₂, less this stack's.", "check_against_measurements": "This method missed its check: for six elements, differences between mean shifts were 0.32 V off, where 0.25 was allowed and predicting no change gives 0.44. That supports a large change's direction, and not its size. The other quantities are unchecked. No measured shift was compared for Be. No measured shift was compared for U.", "limits": "There is no silicon channel, gate metal or fixed charge, and the layer was put at the interface by hand. The potentials have no explicit long-range electrostatics. PET-MAD's energies favour large dipoles more than r²SCAN's do, so it probably exaggerates differences between layers. The slab's free faces can set its gap. The melt's height is fixed by an assumed volume for each oxide, which the added thickness mostly repeats.", "note": "This is one small glass. Its step scatters from glass to glass by 0.6 to 1.2 V, depending on the layer, so only the mean of many is a prediction. A state's shares are as the DFT code divides it among the atoms, and another division would give other shares.", "zero_of_the_shifts": "The blank only adds HfO₂ to HfO₂, which should shift nothing, yet its vacuum step lies 0.26 ± 0.05 V from that of the stack with no layer, for an unknown cause. So the zero of these shifts is unsure by about that much, and those from the blank were mostly more negative than the measured ones. This layer's mean shift is negative from the blank and positive from the stack with no layer, so the calculation doesn't show which way it moves a threshold.", "threshold_shift_of_all_cells_V": {"mean": -0.044, "standard_error": 0.062, "cells": 123, "mean_from_the_stack_with_no_layer": 0.228}, "r2SCAN": {"vacuum_step_hafnia_less_silica_eV": -2.499, "slab_gap_eV": 0.94, "highest_filled_state_shares": {"Si": 0.01, "O": 0.77, "Hf": 0.0, "U": 0.2, "Be": 0.02}, "lowest_empty_state_shares": {"Si": 0.0, "O": 0.13, "Hf": 0.01, "U": 0.86, "Be": 0.0}, "threshold_shift_V": 1.126, "largest_force_left_eV_per_angstrom": 0.589, "dopants": {"Be": {"effective_coordination_number": 2.98, "oxygen_bond_angstrom": 1.546, "share_of_its_oxygens_on_Si": 0.5, "share_of_its_oxygens_on_Hf": 0.33}, "U": {"effective_coordination_number": 4.77, "oxygen_bond_angstrom": 2.031, "share_of_its_oxygens_on_Si": 0.21, "share_of_its_oxygens_on_Hf": 0.55}}, "Si_O_Si_bridges": 41, "oxygens_on_one_Si": 14, "O_O_bonds": 0}, "structure_from_the_learned_potentials": {"cell_angstrom": [10.5, 10.5, 30.0], "elements": "Si Si Si O Si O Si O O O O Si Si Si Si O O Si O Si Si O O Si O Si O O Si O O Si O Si O Si Si O Si Si Si O O O O O O O O Si O O O O Si O O O O O O O O O O O O O O O O O O Hf Hf O O O O O O O O O Hf O O O O O O O O Hf O O O Hf O Hf O O Hf O Hf Hf Hf O O O Hf O O Hf Hf O O Hf O O Hf Hf O O O Hf Hf O O Hf Hf O Hf O O O O Hf Hf O O Hf O O O U O O O U O U O O O O O O O O Be U U O O Be O O U O O O", "tags": "1011110001110111010111011010011010000100011100000101010010010000010101112111121121112221222121112212112211222222221122221121211112112121121212211111111111111111111111111111", "positions_angstrom": [[1.491, 0.682, 13.655], [4.583, 10.281, 6.34], [7.242, 7.57, 10.747], [10.241, 10.184, 18.592], [7.834, 3.539, 11.646], [8.518, 3.915, 10.245], [7.96, 3.932, 8.726], [3.571, 0.845, 5.582], [2.392, 4.998, 7.844], [3.872, 3.497, 11.711], [6.016, 6.914, 9.899], [4.88, 2.581, 10.867], [2.43, 1.911, 6.099], [3.426, 0.026, 11.227], [0.159, 6.728, 16.01], [2.779, 0.689, 9.901], [4.439, 0.126, 7.943], [3.308, 7.441, 11.344], [9.932, 1.533, 7.598], [9.01, 1.065, 13.263], [8.926, 9.862, 10.789], [3.803, 8.965, 10.905], [4.771, 2.489, 9.12], [9.32, 9.168, 17.641], [4.408, 6.683, 12.326], [3.667, 1.329, 8.744], [3.093, 6.563, 9.983], [2.744, 3.464, 5.671], [8.448, 7.494, 6.897], [5.931, 4.716, 13.967], [4.111, 9.164, 13.445], [3.612, 7.319, 6.627], [5.507, 8.385, 17.347], [7.721, 10.218, 6.158], [0.664, 5.128, 5.978], [2.115, 6.365, 8.675], [6.062, 6.389, 8.365], [8.234, 0.932, 14.675], [2.249, 4.91, 6.219], [8.604, 1.15, 8.452], [9.87, 1.815, 5.994], [0.072, 1.4, 13.384], [10.158, 8.84, 10.437], [7.558, 9.11, 10.327], [9.361, 3.34, 5.657], [0.924, 1.578, 5.53], [7.606, 2.42, 8.267], [9.434, 7.773, 8.174], [8.337, 8.736, 5.856], [9.899, 7.418, 9.662], [4.711, 6.505, 7.505], [9.811, 6.449, 14.669], [7.852, 10.403, 7.771], [8.18, 4.79, 12.69], [9.651, 4.77, 6.4], [9.295, 4.494, 7.973], [0.662, 6.45, 9.421], [6.132, 10.405, 5.813], [3.072, 6.178, 5.571], [2.043, 7.655, 12.355], [4.128, 8.732, 6.041], [7.008, 7.414, 7.59], [8.808, 6.131, 6.066], [6.715, 4.896, 8.355], [2.352, 7.602, 7.636], [4.759, 0.998, 11.402], [8.712, 0.802, 5.415], [2.234, 5.011, 13.446], [2.51, 1.845, 7.726], [9.017, 0.753, 9.954], [4.85, 10.22, 18.963], [10.058, 8.018, 16.806], [8.783, 1.475, 24.512], [3.261, 6.664, 20.44], [8.978, 10.268, 20.316], [8.399, 10.108, 16.736], [7.112, 6.576, 19.741], [8.753, 3.226, 22.557], [5.048, 5.315, 17.207], [6.987, 10.13, 20.234], [1.098, 8.461, 24.585], [7.747, 5.637, 16.404], [7.066, 3.865, 20.094], [4.698, 6.88, 19.033], [4.907, 4.963, 23.042], [8.786, 8.467, 24.521], [8.75, 10.214, 22.565], [9.756, 4.96, 20.907], [6.027, 3.216, 22.745], [3.537, 1.468, 24.524], [8.756, 6.725, 22.556], [2.092, 4.889, 20.526], [0.783, 6.719, 22.756], [3.374, 3.098, 20.367], [4.804, 3.034, 18.891], [9.959, 1.458, 20.967], [3.539, 8.458, 24.512], [7.497, 6.716, 24.138], [2.474, 6.323, 18.328], [10.163, 4.971, 23.043], [8.918, 3.453, 15.286], [4.749, 1.532, 20.93], [7.492, 3.221, 24.138], [3.504, 6.697, 22.564], [9.0, 6.834, 20.38], [3.266, 9.955, 20.356], [10.163, 8.466, 23.054], [3.498, 10.22, 22.567], [3.498, 3.207, 22.558], [3.537, 4.954, 24.518], [10.164, 1.469, 23.05], [1.096, 1.469, 24.58], [1.094, 4.969, 24.576], [7.494, 10.218, 24.146], [6.139, 8.429, 19.278], [2.487, 9.808, 18.441], [0.775, 3.219, 22.759], [2.248, 10.214, 24.155], [6.348, 8.464, 24.569], [0.776, 10.216, 22.772], [8.939, 3.124, 20.426], [2.321, 8.277, 14.227], [6.342, 4.967, 24.567], [9.808, 8.54, 21.0], [8.784, 4.975, 24.508], [4.68, 10.291, 16.822], [6.097, 1.338, 19.276], [0.026, 1.645, 16.826], [2.269, 1.298, 20.105], [2.246, 6.71, 24.148], [3.833, 7.125, 16.936], [4.811, 8.472, 20.92], [4.906, 1.468, 23.047], [2.227, 8.307, 20.645], [6.344, 1.474, 24.571], [0.216, 5.303, 16.806], [9.799, 3.515, 18.662], [4.915, 8.462, 23.045], [1.639, 1.008, 18.136], [6.022, 10.218, 22.761], [8.155, 1.574, 19.211], [2.247, 3.215, 24.146], [6.029, 6.713, 22.747], [4.633, 4.889, 20.78], [6.322, 3.227, 11.212], [5.943, 4.855, 18.794], [3.852, 3.588, 15.279], [6.905, 7.624, 12.307], [6.219, 1.035, 17.314], [5.625, 8.175, 13.92], [1.721, 7.054, 15.716], [0.945, 4.931, 18.692], [2.244, 0.181, 12.301], [8.372, 2.26, 12.408], [8.362, 8.532, 18.851], [4.217, 6.698, 14.98], [8.845, 10.201, 12.371], [8.625, 6.734, 10.428], [2.452, 1.651, 14.422], [2.051, 3.229, 18.535], [3.142, 2.27, 15.569], [4.002, 4.738, 13.613], [8.008, 5.303, 14.63], [3.212, 1.303, 16.858], [3.472, 8.908, 15.946], [7.485, 10.384, 15.517], [7.251, 3.367, 17.412], [10.418, 6.589, 19.05], [8.72, 2.279, 16.908], [1.146, 9.781, 14.444], [6.027, 9.957, 15.198], [7.061, 7.414, 14.8]]}, "structure_after_r2SCAN": {"cell_angstrom": [10.5, 10.5, 30.0], "elements": "Si Si Si O Si O Si O O O O Si Si Si Si O O Si O Si Si O O Si O Si O O Si O O Si O Si O Si Si O Si Si Si O O O O O O O O Si O O O O Si O O O O O O O O O O O O O O O O O O Hf Hf O O O O O O O O O Hf O O O O O O O O Hf O O O Hf O Hf O O Hf O Hf Hf Hf O O O Hf O O Hf Hf O O Hf O O Hf Hf O O O Hf Hf O O Hf Hf O Hf O O O O Hf Hf O O Hf O O O U O O O U O U O O O O O O O O Be U U O O Be O O U O O O", "tags": "1011110001110111010111011010011010000100011100000101010010010000010101112111121121112221222121112212112211222222221122221121211112112121121212211111111111111111111111111111", "positions_angstrom": [[1.673, 0.578, 13.682], [4.583, 10.281, 6.34], [7.28, 7.621, 10.705], [10.436, 9.422, 18.397], [7.864, 3.365, 11.652], [8.482, 3.898, 10.275], [7.96, 3.932, 8.726], [3.571, 0.845, 5.582], [2.392, 4.998, 7.844], [4.026, 3.314, 11.745], [6.049, 6.934, 9.9], [4.956, 2.373, 10.836], [2.43, 1.911, 6.099], [3.397, -0.112, 11.161], [0.231, 6.073, 15.764], [2.763, 0.664, 9.892], [4.439, 0.126, 7.943], [3.326, 7.306, 11.319], [9.932, 1.533, 7.598], [9.165, 0.954, 13.307], [9.011, 9.876, 10.735], [3.726, 8.836, 10.841], [4.771, 2.489, 9.12], [9.428, 8.482, 17.455], [4.491, 6.6, 12.275], [3.667, 1.329, 8.744], [3.125, 6.446, 9.964], [2.744, 3.464, 5.671], [8.448, 7.494, 6.897], [5.807, 3.706, 14.222], [4.103, 8.881, 13.439], [3.612, 7.319, 6.627], [5.652, 7.733, 17.235], [7.721, 10.218, 6.158], [0.664, 5.128, 5.978], [2.115, 6.365, 8.675], [6.062, 6.389, 8.365], [8.325, 0.585, 14.668], [2.249, 4.91, 6.219], [8.604, 1.15, 8.452], [9.87, 1.815, 5.994], [0.224, 1.271, 13.563], [10.234, 8.856, 10.381], [7.629, 9.151, 10.284], [9.361, 3.34, 5.657], [0.924, 1.578, 5.53], [7.606, 2.42, 8.267], [9.434, 7.773, 8.174], [8.337, 8.736, 5.856], [9.925, 7.423, 9.647], [4.711, 6.505, 7.505], [9.733, 5.729, 14.548], [7.852, 10.403, 7.771], [7.807, 4.646, 12.702], [9.651, 4.77, 6.4], [9.295, 4.494, 7.973], [0.678, 6.448, 9.433], [6.132, 10.405, 5.813], [3.072, 6.178, 5.571], [2.05, 7.432, 12.331], [4.128, 8.732, 6.041], [7.008, 7.414, 7.59], [8.808, 6.131, 6.066], [6.715, 4.896, 8.355], [2.352, 7.602, 7.636], [4.748, 0.803, 11.361], [8.712, 0.802, 5.415], [2.229, 4.451, 13.537], [2.51, 1.845, 7.726], [9.044, 0.796, 9.959], [5.082, 9.556, 18.853], [10.09, 7.297, 16.629], [8.962, 0.747, 24.36], [3.432, 5.98, 20.294], [9.177, 9.548, 20.157], [8.555, 9.457, 16.539], [7.32, 5.807, 19.624], [8.932, 2.498, 22.406], [5.288, 4.645, 17.105], [7.197, 9.482, 20.111], [1.277, 7.733, 24.434], [7.88, 5.134, 16.499], [7.149, 2.834, 19.989], [4.912, 6.166, 18.914], [5.086, 4.235, 22.89], [8.966, 7.739, 24.37], [8.929, 9.486, 22.414], [9.941, 4.238, 20.752], [6.206, 2.488, 22.594], [3.716, 0.739, 24.372], [8.935, 5.997, 22.404], [2.281, 4.191, 20.335], [0.962, 5.991, 22.604], [3.486, 2.363, 20.225], [4.881, 2.369, 18.733], [10.128, 0.752, 20.802], [3.718, 7.73, 24.36], [7.676, 5.988, 23.986], [2.658, 5.66, 18.172], [10.342, 4.243, 22.891], [9.072, 2.994, 15.374], [4.894, 0.814, 20.776], [7.67, 2.493, 23.986], [3.683, 5.968, 22.412], [9.202, 6.1, 20.224], [3.495, 9.28, 20.21], [10.342, 7.738, 22.903], [3.676, 9.492, 22.415], [3.677, 2.479, 22.406], [3.716, 4.226, 24.366], [10.343, 0.74, 22.898], [1.275, 0.741, 24.428], [1.273, 4.241, 24.424], [7.674, 9.49, 23.994], [6.33, 7.753, 19.136], [2.743, 9.117, 18.259], [0.954, 2.49, 22.608], [2.427, 9.486, 24.004], [6.527, 7.736, 24.418], [0.955, 9.488, 22.62], [9.098, 2.415, 20.267], [2.303, 8.077, 14.18], [6.521, 4.239, 24.415], [9.989, 7.808, 20.836], [8.963, 4.247, 24.357], [4.818, 9.677, 16.744], [6.33, 0.72, 19.174], [0.165, 1.033, 16.754], [2.416, 0.554, 19.968], [2.426, 5.982, 23.997], [4.041, 6.446, 16.805], [5.019, 7.766, 20.773], [5.085, 0.74, 22.896], [2.437, 7.629, 20.482], [6.523, 0.746, 24.419], [0.507, 4.672, 16.575], [9.864, 2.953, 18.48], [5.094, 7.734, 22.893], [1.749, 0.259, 18.004], [6.201, 9.489, 22.61], [8.424, 0.836, 18.968], [2.426, 2.486, 23.995], [6.208, 5.985, 22.595], [4.834, 4.174, 20.634], [6.476, 2.724, 11.198], [6.08, 4.134, 18.722], [3.498, 3.348, 15.784], [6.908, 7.781, 12.263], [6.374, 0.419, 17.217], [5.549, 7.67, 13.806], [1.701, 6.61, 15.382], [1.13, 4.235, 18.464], [2.234, 0.006, 12.279], [8.618, 2.282, 12.569], [8.49, 7.856, 18.689], [4.403, 6.004, 14.905], [9.03, 10.182, 12.318], [8.66, 6.767, 10.457], [2.78, 1.59, 14.268], [2.12, 2.464, 18.441], [3.162, 1.889, 15.724], [3.907, 3.969, 13.841], [7.864, 4.736, 14.716], [3.289, 0.662, 16.701], [3.667, 8.238, 15.816], [7.617, 9.859, 15.369], [7.327, 2.754, 17.362], [10.596, 5.88, 18.862], [8.824, 1.637, 16.803], [1.428, 9.75, 14.622], [6.165, 9.377, 15.111], [7.024, 6.682, 14.584]]}, "run_times": ["melt and quench of 2 cells with the learned potential PET-MAD, 64 runs (172 atoms): 2,895 to 4,950 s each on 4 vCPUs (AMD EPYC, Intel Xeon).", "r²SCAN relaxation, 128 runs (172 atoms): 465 to 4,455 s each on 16 vCPUs (AMD EPYC, Intel Xeon).", "HSE06 single point, 4 runs (172 atoms): 569 to 924 s each on 16 vCPUs (AMD EPYC)."]}